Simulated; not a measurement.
{"formula": "Cs2RbYF6", "space_group": "Fm-3m", "property": "surface energy and band edges", "of": {"face": "(3 1 1)", "terminations": ["Cs (out of CsF2), with F at 0.22 Å beneath it as cut", "2 F (out of CsF2), with Y at 0.65 Å, CsF2 at 1.33 Å and F at 1.61 Å beneath it as cut"]}, "method": {"name": "r²SCAN on a slab", "program": "dft"}, "notes": ["The cut shares one plane's atoms unevenly between the two sides, and a face that ends in a whole plane can have very different values.", "The cut breaks 18.1 Cs–F (3.42 Å), 5.2 Rb–F (2.66 Å) and 1.3 Y–F (2.16 Å) bonds per nm², for the two new faces together.", "The slab's two sides differ, so its energy and stress are their means, and any pair of numbers is in the order of the terminations.", "The slab is bare and stoichiometric. A learned potential (PET-OMat) chose its cut.", "The remaining notes are on the crystal's structure and ground state.", "A real form can lie above another if it is made at high pressure or temperature. DFT can also misrank two forms, as r²SCAN puts rutile above anatase, and hcp Co above bcc.", "The gap of a halide in r²SCAN is typically 25 to 35% too narrow, by our tests."], "caution": "Some of these results are doubtful; see the notes after them.", "structure": {"cell": {"a": 9.652}, "sites": [["Cs", "8c", 0.25, 0.25, 0.25], ["Rb", "4a", 0, 0, 0], ["Y", "4b", 0.5, 0.5, 0.5], ["F", "24e", 0.2758, 0, 0]], "relaxed_in": "r²SCAN", "starting_structure": "a measured one from the Crystallography Open Database", "slab": {"atoms": 60, "thickness_A": 17.5, "surface_cell": {"a": 6.83, "b": 11.82, "gamma": 106.8}}}, "values": {"mean_surface_energy_J_per_m2": null, "ionisation_energy_eV": null, "electron_affinity_eV": null}, "ground_state": {"method": "r²SCAN", "program": "dft", "energy_above_hull_meV_per_atom": 11, "magnetic_order": "none"}, "notes_on_the_results": {"notes": ["As cut, the slab has an electric field inside, from a polar cut or from charge that passes between its sides, and it wasn't relaxed. Another termination of this face needn't have one. Such a field tilts a slab's levels, and makes its energy depend on its thickness. So its figures are unreliable, and none is given as a value.", "The remaining notes are on the crystal's structure and ground state.", "The crystal lies 11 meV per atom above another structure of this formula, one from Alexandria in space group P-1."], "on_the_method": {"known_error": "None applies, since it gives no value."}}, "run_times": {"this_property": ["The learned potential PET-OMat, first guess at the structure, which DFT may not use (10 atoms): 11 s on 4 vCPUs (Intel Xeon).", "The learned potential PET-OMat, screening and relaxations of candidate slabs, 5 runs (at most 128 atoms): from 3.1 min to 7.2 min (both of those: 1 face) on 16 vCPUs, summing to 23 min.", "r²SCAN single point, 17 runs: from 17 s (20 atoms, 36 k-points) to 5.2 min (80 atoms, 32 k-points, cell with vacuum) on 16 vCPUs, summing to 27 min.", "r²SCAN single point, 6 runs (10 atoms): from 8 s (81 k-points) to 2.1 min (1,472 k-points) on 4 vCPUs (AMD EPYC), summing to 4.3 min.", "r²SCAN single point (10 atoms, 108 k-points): 6 s on 4 vCPUs (AMD EPYC).", "r²SCAN relaxation in a fixed cell, 8 runs (cell with vacuum): from 25 s (50 atoms, 4 k-points, 5 steps) to 97 s (80 atoms, 4 k-points, 7 steps) on 16 vCPUs, summing to 7.6 min.", "r²SCAN single point with band energies, 3 runs (cell with vacuum): from 76 s (90 atoms, 6 k-points, bands at 14 k-points) to 84 s (80 atoms, 6 k-points, bands at 14 k-points) on 16 vCPUs (AMD EPYC), summing to 4.0 min.", "r²SCAN single point with band energies (10 atoms, 3×3×3 k-mesh, bands at 1 k-point): 5 s on 4 vCPUs (AMD EPYC).", "HSE06 single point with band energies (10 atoms, 3×3×3 k-mesh, bands at 1 k-point): 7 s on 16 vCPUs (AMD EPYC).", "HSE06 single point (50 atoms, 4 k-points, cell with vacuum): 96 s on 16 vCPUs (AMD EPYC).", "Together these used 17 vCPU-hours.", "These runs were for 8 cuts of its faces together."]}}